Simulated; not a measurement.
{"formula": "Ca5Pd6In", "space_group": "Immm", "property": "plasma frequency and Fermi velocity", "method": {"name": "r²SCAN", "program": "The DFT code and BoltzTraP2 26.3.1", "known_error": "In our tests on 28 metals, its plasma frequencies missed the measured ones by 13% in the median and were mostly too high, most of all in the magnets Fe and FeSn, at 1.7 and 2.6 times the measured."}, "notes": ["BoltzTraP2 interpolated the bands from 980 irreducible k-points. The sums over the Fermi surface are at 300 K, without spin–orbit coupling. The plasma frequency is Drude's, unscreened. All electrons are taken to have one mean free path λ, which isn't calculated. Correlations that make electrons heavier are left out."], "values": {"plasma_frequency_eV": 4.24, "rms_fermi_velocity_1e5_m_per_s": 6.47, "resistivity_times_mean_free_path_1e-16_ohm_m2": 18.7, "lowest_plasma_frequency_eV": 3.93, "highest_plasma_frequency_eV": 4.46, "resistivity_times_mean_free_path_along_best_axis_1e-16_ohm_m2": 16.8, "resistivity_times_mean_free_path_along_worst_axis_1e-16_ohm_m2": 21.2}, "structure": {"cell": {"a": 4.903, "b": 6.89, "c": 14.71}, "sites": [["Ca", "2a", 0, 0, 0], ["Ca", "4i", 0, 0, 0.3335], ["Ca", "4j", 0.5, 0, 0.1668], ["Pd", "4h", 0, 0.2297, 0.5], ["Pd", "8l", 0, 0.2634, 0.1576], ["In", "2d", 0.5, 0, 0.5]], "relaxed_in": "r²SCAN", "starting_structure": "a calculated one from the Alexandria database"}, "ground_state": {"method": "r²SCAN", "program": "dft", "energy_above_hull_meV_per_atom": 64, "magnetic_order": "none"}, "notes_on_the_results": {"notes": ["The plasma frequency is 4.46 eV along a, 4.30 along c and 3.93 along b, with a root mean square of 4.24. On their own k-mesh, these sums have 0.34 states per eV and atom at the Fermi level.", "The resistivity times λ is 16.8 × 10⁻¹⁶ Ω m² along a, 18.5 along c and 21.2 along b, with a harmonic mean of 18.7."]}, "run_times": {"this_property": ["r²SCAN single point with band energies, 7 runs (12 atoms, 200 k-points): from 17 s (bands at 162 k-points) to 38 s (bands at 980 k-points) on 16 vCPUs, summing to 3.0 min.", "BoltzTraP2, band interpolation and Boltzmann transport, 4 runs (12 atoms, 6 bands): from 6 s (65 irreducible k-points) to 8 s (980 irreducible k-points) on 4 vCPUs (AMD EPYC), summing to 26 s.", "Together these used 50 vCPU-minutes."]}}